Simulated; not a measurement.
{"fragment": "CN", "formula": "CN", "face": "Mo(110)", "about": "Part of a network of reactions for the thermal atomic layer deposition of Mo on itself. The slab was cut from the crystal at rev-vdW-DF2's lattice (a = 3.149 Å), and is 6.7 Å thick, with its lowest 50% of atoms held. In rev-vdW-DF2's tests of this slab with Cl, CO and an adatom, a finer k-mesh than the energies' moved an energy of adsorption by up to 0.03 eV (1.5%), a wider cell (where the site was the same) by 0.02 eV (0.8%), and more held layers by 0.02 eV (0.9%), where the percentages are of those energies' mean size. ", "method": "Plane-wave PAW DFT. rev-vdW-DF2 made the structures and vibrations, from starts that learned potentials proposed, and r²SCAN+rVV10, optB88-vdW and RPBE are single points on those structures. optB88-vdW is close kin to rev-vdW-DF2, so their agreement shows little, and RPBE has no dispersion, so it binds large fragments too weakly. A star marks what is adsorbed. Each fragment is alone in its cell on a clean face, where a film that grows is crowded and rough. Energies are electronic, with no zero-point energy unless they say so. The slab is Mo64, with its lowest 32 atoms held, in a cell of 1.12 nm² by 22.5 Å, with a dipole correction. Its k-mesh is 2×2 shifted for structures and 3×3 for energies, which are extrapolated from a Gaussian smearing of 0.2 eV. Each energy had a search for lower electronic states. rev-vdW-DF2's also tested for a magnet, and the other methods have spin only where it found one. Free molecules and solids were relaxed in rev-vdW-DF2 too, in cells and meshes of their own, and each method has one cutoff for them and the slab. Atoms count as bonded within 1.22 times the sum of their covalent radii plus 0.1 Å, and hollows of different stacking aren't told apart. Wavenumbers are with the slab held still, so by the reduced mass the stretch of a bond to one of its atoms is too low, by up to about half where that atom is much the lighter.", "search": "The learned potential PET-MAD relaxed 40 starts, which were made by docking it at random sites. It then tried 16 changes to the lowest. Another learned potential relaxed 48 more starts. DFT relaxed 2 of the proposed structures.", "known_errors": ["Against 9 binding energies of H, O and small molecules on Ru, Rh and Ir, derived from measurements, the mean absolute error was 0.33 eV (29% of the mean size) in rev-vdW-DF2, 0.49 (43%) in r²SCAN+rVV10, 0.33 (29%) in optB88-vdW and 0.29 (25%) in RPBE. In rev-vdW-DF2, all of them were too strong. RPBE's error is mostly that of NH₃ and two alkanes, which it binds too weakly or not at all. In rev-vdW-DF2, 7 differences between them of over 0.2 eV (0.61 on average) were 25% off, and 100% had the right sign. So rev-vdW-DF2 missed our pass mark (0.2 eV and 25%, with differences under 50% off and 85% right in sign). Trends between faces are barely tested. No measured case had a halogen, a precursor or a large ligand, or was on Mo or a compound.", "A random 75 early fragments were searched again, about three times as hard and from another seed. In rev-vdW-DF2 that found a state over 0.1 eV lower (3% of a mean formation energy) in 6 of them, by at most 0.8 eV. The larger ones among them had had about 50 to 65 starts on PET-MAD, where later ones have 112."], "formation_energy_eV": {"reaction": "CH4(g) + NH3(g) → CN* + 3.5 H2(g)", "rev-vdW-DF2": 0.44, "r²SCAN+rVV10": 0.56, "optB88-vdW": 0.43, "RPBE": 1.12, "range": "0.69 eV, 108% of their mean size (0.13 eV without RPBE)", "signs": "agree"}, "in_rev-vdW-DF2": {"bonded": "C to 3 Mo; N to 3 Mo", "bonds_to_the_slab_Å": {"C1–Mo(s)": [2.06, 2.22, 2.22], "N2–Mo(s)": [2.08, 2.26, 2.26]}, "own_bonds_Å": {"C1–N2": 1.3}, "bader_charge_e": -1.36, "bader_charges_e": {"C1": -0.07, "N2": -1.3}, "work_function_eV": {"clean": 4.84, "with_it": 4.91}, "d_band_centre_of_the_bonded_atoms_when_clean_eV": -0.21, "largest_move_of_a_slab_atom_Å": 0.14, "wavenumbers_cm-1": "320 365 377 448 477 1318", "poses_and_their_eV_above_it_on_the_structures_mesh": [["C to 3 Mo; N to 3 Mo", 0.0], ["C to 3 Mo; N to 2 Mo", 0.55]], "structure_Å": "C1 0.00 0.00 1.34; N2 1.06 -0.75 1.39; Mo(s) 1.47 0.99 0.01; Mo(s) -0.44 -1.72 0.01; Mo(s) -1.35 0.96 0.12; Mo(s) 2.38 -1.68 0.08"}, "run_times": ["a search for a fragment's poses with the learned potential PET-MAD (66 atoms): 59 s on 16 vCPUs (AMD EPYC).", "relaxations with a learned potential, and not DFT (66 atoms): 5 s on one shared H100.", "rev-vdW-DF2 relaxation of a slab, 3 runs (64 to 66 atoms): 29 to 61 s each on 16 vCPUs (AMD EPYC).", "rev-vdW-DF2 single point on a slab, with a search for lower electronic states, 3 runs (64 to 66 atoms): 19 to 242 s each on 16 vCPUs (AMD EPYC).", "r²SCAN+rVV10 single point on a slab, with a search for lower electronic states, 2 runs (64 to 66 atoms): 123 to 147 s each on 16 vCPUs (AMD EPYC).", "optB88-vdW single point on a slab, with a search for lower electronic states, 2 runs (64 to 66 atoms): 37 to 40 s each on 16 vCPUs (AMD EPYC).", "RPBE single point on a slab, with a search for lower electronic states, 2 runs (64 to 66 atoms): 32 to 38 s each on 16 vCPUs (AMD EPYC).", "rev-vdW-DF2 force constants of an adsorbate by finite differences in the DFT code (66 atoms): 133 s on 16 vCPUs (AMD EPYC)."]}